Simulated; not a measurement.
{"formula": "Cu3N", "space_group": "Pm-3m", "property": "barrier to an ion's migration", "of": {"ion": "Cu", "charge": 1, "mechanism": "interstitial", "path": "the easiest"}, "method": {"name": "r²SCAN in a supercell, on paths from nudged elastic bands in the learned potential PET-MAD", "program": "The DFT code, with UPET 0.3.1 and ASE 3.30 for the paths", "known_error": "For insulators' own interstitials we have compared only four barriers with measurements, and plain r²SCAN was 0.2 to 0.4 eV too low for F in three fluorites, and 0.06 for Ag in AgBr."}, "notes": ["The barrier is the least energy, above the lowest form of one isolated interstitial, at which the hops that were found join into an endless path. The energy to make the interstitial, its binding to other defects, and zero-point motion are left out.", "The potential's own figures, the hops' lengths, the neighbours at the saddle and the size corrections come from structures that the learned potential PET-MAD relaxed and DFT didn't. The potential was trained on r²SCAN, and has no notion of charge.", "Each energy has its own size correction, for the strain between the defect and its periodic copies, which the potential finds in a cell of 256 atoms.", "The search follows a limited number of forms and hops, and can miss a lower path.", "Fixed settings of the search for hops, unless a run says otherwise: BFGS relaxes the defect's forms to 0.015 eV/Å or for 150 steps, whichever comes first. Each hop is first relaxed halfway along, in up to 5 of the roomiest ways past the atoms in between. Only hops that may bear on a barrier, and a few more, get a band, by one of those ways. Another way gets one only if its middle lies below that band's top, so a lower way can be missed. A band starts with 5 to 9 images between its ends, and has springs of 1 eV/Å² and the improved tangent. FIRE moves it to 0.3 eV/Å or for 25 steps, and then, with its top image climbing and looser limits for the others, to 0.04 eV/Å or for 80 steps. A band that passes a resting place is split there. A top image that hasn't settled is then moved on its own, by BFGS. A hop is given up if its ends relax to other places, if over 0.12 eV/Å is left on its top image, or if an atom jumps over 2.2 Å between images. In a larger cell BFGS relaxes each form and saddle to 0.01 eV/Å or for 110 steps, with a saddle kept from moving along its unstable mode, or along its band if none is found. It counts as lost there if its fastest atom's distance to one of its 4 nearest neighbours changes by over 0.3 Å. Any band still running 120 minutes into the search is stopped, and so is any relaxation at 180 minutes.", "Fixed settings of the denser bands in PET-MAD: up to 12 hops that still have no saddle, and may decide the easiest path or the barrier that was asked for, get such bands from two starts, and keep the lower. Those have 7 to 35 images between their ends, whatever number the run has set, and springs of 5 eV/Å². FIRE moves them whole for up to 250 steps, and only then do their top images climb, by BFGS. They are given up 220 minutes into the search, and in this potential the search's other two limits on time are 180 minutes longer than usual.", "Fixed settings of DFT's correction of a hop: it takes up to 10 quasi-Newton steps, which start from the potential's force constants and move no atom over 0.2 Å. They end once the next is predicted to change the energy by under 0.02 eV, or 0.06 after the last that is allowed, and that change is added. A saddle whose first forces reach 0.15 eV/Å (rms) is also tested by a step off it, if any step is left."], "caution": "Some of these results are doubtful; see the notes after them.", "values": {"barrier_eV": 1.0, "path_crosses_the_crystal": "in all three directions", "hops_calculated_in_DFT": [{"between": "two like interstitial sites", "atoms_move_in_step": false, "atoms_move_by_Å": [2.68, 2.68], "saddle_above_the_lowest_form_eV": 1.0}], "neighbours_of_the_ion_that_moves_farthest": {"at_the_limiting_saddle": "2 N at 2.45 Å and 6 Cu at 2.41 to 2.78 Å", "nearest_other_atom_there": "Cu at 3.02 Å", "nearest_N_there_had_they_not_moved": "2.41 Å"}, "size_correction_in_the_barrier_eV": 0.0, "by_the_learned_potential_alone": {"barrier_eV": 0.92, "energies_along_the_limiting_hop_without_size_correction_eV": [0.0, 0.39, 0.91, 0.77, 0.44, 0.29, 0.45, 0.78, 0.91, 0.38, 0.0], "limiting_hop_bows_by_Å": 0.0}}, "structure": {"cell": {"a": 3.788}, "sites": [["Cu", "3c", 0, 0.5, 0.5], ["N", "1b", 0.5, 0.5, 0.5]], "relaxed_in": "r²SCAN", "starting_structure": "a measured one from the Crystallography Open Database"}, "ground_state": {"method": "r²SCAN", "program": "dft", "energy_above_hull_meV_per_atom": 242, "magnetic_order": "none"}, "notes_on_the_results": {"notes": ["The supercell has 64 atoms and repeats every 10.7 Å, with the crystal's lattice held. The interstitial is made by adding Cu⁺, against a uniform background charge, so no polaron goes with it. The crystal's gap is too narrow to tell whether the interstitial keeps that charge, or passes some of it to the bands.", "As the potential relaxes it, without DFT, the interstitial is at (0.00, 0.00, 0.00), with 8 N at 3.30 Å and 12 Cu at 2.63 Å.", "For the interstitial and the saddle, DFT's energy is that of a structure which the potential relaxed and DFT didn't, since DFT's forces on it were already small.", "In the potential, and before any correction for the cell's size, the limiting hop has a resting place on the way, 0.62 eV below the saddle.", "On the potential's interstitial and saddle, r²SCAN found forces of 0.06 eV/Å (rms), for which the change from relaxing, under 0.02 eV, was only estimated.", "Of 5 candidate hops, the potential has a finished band for 1. The search dropped 2 of the 5 beforehand, for lying over about 5 eV halfway or for sliding to another resting place. Those with no finished band include one in which 2 atoms move, by 2.68 and 2.68 Å, whose roughly relaxed middle lies at 1.69 eV.", "In the supercell the potential has 0.91 eV for the saddle that limits its own easiest path, and on the same structures, with no atom moved, a second potential, PET-OMat, has 0.84 eV.", "The remaining notes are on the crystal's structure and ground state.", "Learned potentials relaxed some other structures of this formula and put them higher, and DFT didn't calculate them, so one may still be lower.", "In r²SCAN, a gap as narrow as this crystal's is often half the real one, or less."]}, "run_times": {"this_property": ["The learned potential PET-MAD, relaxations and nudged elastic bands for an interstitial's hops, then single points of the smaller cell in PET-OMat (65 atoms, at least 1 path, minima and saddles relaxed again with 257 atoms): 6.0 min on 16 vCPUs (AMD EPYC).", "The learned potential PET-MAD, finite-difference Hessian to precondition DFT's steps, 2 runs (65 atoms): 62 to 64 s each on 4 vCPUs (AMD EPYC).", "r²SCAN single point (65 atoms, 2×2×2 k-mesh, charged cell): 32 s on 4 vCPUs (AMD EPYC).", "r²SCAN single point (65 atoms, 2×2×2 k-mesh, charged cell): 19 s on 16 vCPUs (AMD EPYC).", "Together these used 1.9 vCPU-hours."]}}